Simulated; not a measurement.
{"formula": "Yb2O2(CN2)", "space_group": "P-3m1", "property": "lattice thermal conductivity", "of": {"temperature_K": 300}, "method": {"name": "the phonons' Boltzmann equation with three-phonon, four-phonon and isotope scattering but none by spins, and wave-like tunnelling between branches, on forces from r²SCAN", "program": "The DFT code, phono3py 4.13 and FourPhonon 1.3, with our own scripts for the force constants", "known_error": "In our test of r²SCAN near 300 K on 44 crystals that are bonded in three dimensions, it lay typically 13% above single crystals' measured values and 50% above polycrystals', and one in ten was off by a factor of 2. None of those was a metal or a magnet, or held hydrogen."}, "notes": ["The crystal is taken as perfectly ordered, and any mixing of its elements on one kind of site, as in a solid solution, would usually lower the conductivity, and greatly if their masses differ widely.", "The conductivity is a mean over directions, for the perfect lattice as it is at 0 K, whether or not that survives to this temperature.", "The force constants were fitted to the forces in 114 randomly displaced supercells, with Born charges found by perturbation theory with PBEsol+U, on the crystal as relaxed in that, with a U of 5.4 eV on Yb.", "The forces are those of the ferromagnetic state that was calculated, at 0 K. Heat that the spins carry is left out, and so is their scattering of phonons. That scattering would lower the lattice's part, above all where the spins are disordered. In our test at 300 K, MnF₂, MnO and MnTe, and NiO and Fe₂O₃ with a U, came out at 0.7 to 1.4 times their measured conductivities, but Cr₂O₃ at 3.4 times.", "The strongest bonds set the cubic forces' share, which says little of a loosely held atom.", "The carriers' medians are weighted by the heat that each mode carries, and that of the free path needn't be the product of the other two. These medians follow whichever modes still carry the heat, so more scattering can raise them.", "The carriers' speed along a direction is only its part that way, and the figures that name no direction are of the mean.", "Branches are counted from the lowest at each wavevector.", "The phonons' mesh has 1,575 wavevectors, and a listed mode's share of the heat is that of all its equivalent wavevectors together. The modes nearest Γ also stand for the longer waves that the mesh misses, so their shares, and those of the lowest frequencies, depend on the mesh.", "Tunnelling between branches is in the conductivity, and is left out of the shares of the heat and of the medians.", "The heat capacity and the diffusivity too are the vibrations' alone.", "Wavevectors q are in the reciprocal axes of the conventional cell.", "The values leave out spin–orbit coupling.", "The remaining notes are on the crystal's structure and ground state.", "r²SCAN binds trivalent Yb too weakly, by about 0.6 eV for each Yb atom beyond its usual error, and divalent YbCl₂ by 0.4, in our tests against measurement. It also puts Yb's filled 4f levels too high, which narrows the gap of a compound of divalent Yb or closes it.", "Beside the open 4f shell of trivalent Ce, Eu or Yb, the gap in r²SCAN usually opens at the 4f levels, and was 4 to 8 times too narrow in our tests on five oxides.", "r²SCAN can choose the wrong magnetic order, or give one to a crystal that really has none."], "caution": "Some of these results are doubtful; see the notes after them.", "values": {"conductivity_W_per_m_K": 8.3, "conductivity_by_axis_W_per_m_K": {"a": 10, "b": 10, "c": 4.8}, "isotopically_pure_conductivity_W_per_m_K": 8.4, "conductivity_in_100_nm_grains_W_per_m_K": 5.9, "conductivity_by_axis_within_one_100_nm_grain_W_per_m_K": {"a": 7.2, "b": 7.2, "c": 3.4}, "frequency_below_which_heat_is_carried_in_100_nm_grains_cm-1": {"50%": 84, "90%": 172}, "percent_of_heat_by_the_lowest_three_branches_in_100_nm_grains": 70, "lattice_thermal_diffusivity_mm2_per_s": 3.6, "isochoric_heat_capacity_MJ_per_m3_K": 2.29, "heat_carriers": {"median_free_path_nm": 30, "median_speed_km_per_s": 2.6, "median_lifetime_ps": 12, "percent_of_heat_capacity_that_carries_half_the_heat": 2.5}, "heat_carriers_along_the_best_direction": {"median_speed_km_per_s": 2.0, "median_lifetime_ps": 10, "percent_of_heat_capacity_that_carries_half_the_heat": 1.9}, "heat_carriers_along_the_worst_direction": {"median_speed_km_per_s": 2.2, "median_lifetime_ps": 14, "percent_of_heat_capacity_that_carries_half_the_heat": 0.47}, "frequency_below_which_heat_is_carried_cm-1": {"50%": 72, "90%": 157}, "percent_of_heat_by_frequency_cm-1": {"0 to 25": 6, "25 to 50": 25, "50 to 75": 23, "75 to 100": 17, "100 to 125": 11, "125 to 150": 7, "150 to 175": 4, "175 to 200": 1, "200 to 225": 1, "over 225": 5}, "percent_of_heat_by_branch": {"1": 23, "2": 28, "3": 26, "4": 6, "5": 8, "6": 3, "7 to 21": 5}, "modes_that_carry_the_most_heat": [{"branch": 3, "at": "q = (1/15, 0, 0)", "equivalent_wavevectors": 6, "frequency_cm-1": 37, "speed_km_per_s": 5.1, "lifetime_ps": 59, "percent_of_heat": 6.2}, {"branch": 2, "at": "q = (0, 1/15, 1/7)", "equivalent_wavevectors": 6, "frequency_cm-1": 29, "speed_km_per_s": 3.3, "lifetime_ps": 62, "percent_of_heat": 2.2}, {"branch": 1, "at": "q = (1/15, 0, 0)", "equivalent_wavevectors": 6, "frequency_cm-1": 9, "speed_km_per_s": 1.9, "lifetime_ps": 120, "percent_of_heat": 1.8}, {"branch": 2, "at": "q = (1/15, 0, 1/7)", "equivalent_wavevectors": 6, "frequency_cm-1": 28, "speed_km_per_s": 3.1, "lifetime_ps": 57, "percent_of_heat": 1.8}, {"branch": 3, "at": "q = (1/15, 1/15, 1/7)", "equivalent_wavevectors": 12, "frequency_cm-1": 64, "speed_km_per_s": 4.5, "lifetime_ps": 12, "percent_of_heat": 1.4}, {"branch": 3, "at": "q = (0, 1/15, 1/7)", "equivalent_wavevectors": 6, "frequency_cm-1": 42, "speed_km_per_s": 4.2, "lifetime_ps": 22, "percent_of_heat": 1.4}, {"branch": 2, "at": "q = (1/15, 0, 0)", "equivalent_wavevectors": 6, "frequency_cm-1": 20, "speed_km_per_s": 2.8, "lifetime_ps": 44, "percent_of_heat": 1.3}, {"branch": 2, "at": "q = (1/15, 1/15, 1/7)", "equivalent_wavevectors": 12, "frequency_cm-1": 36, "speed_km_per_s": 2.8, "lifetime_ps": 29, "percent_of_heat": 1.2}], "heat_capacity_weighted_anharmonic_linewidth_percent_of_frequency": 1.9, "cubic_forces_at_classical_thermal_displacements_percent_of_harmonic": 16, "four_phonon_percent_of_heat_carrying_phonons_scattering": 13, "tunnelling_percent_of_conductivity": 3}, "structure": {"cell": {"a": 3.638, "c": 8.073}, "sites": [["Yb", "2d", "1/3", "2/3", 0.3226], ["C", "1a", 0, 0, 0], ["O", "2d", "1/3", "2/3", 0.6025], ["N", "2c", 0, 0, 0.1519]], "relaxed_in": "r²SCAN", "starting_structure": "a calculated one from the Materials Project"}, "ground_state": {"method": "r²SCAN", "program": "dft", "energy_above_hull_meV_per_atom": 0, "magnetic_order": "ferromagnetic", "kind_of_order_is_decided_in_this_method": false}, "notes_on_the_results": {"notes": ["The conductivity would be 19% higher without four-phonon scattering, and 3% lower in the relaxation-time approximation.", "Our own correction for the longest sound waves, which phono3py's mesh samples poorly, gives 8% of the conductivity.", "The grains' walls are taken to scatter every phonon. The conductivity in grains includes 0.23 W/(m K) of tunnelling, which was calculated again with the walls' scattering added to the modes' widths. The values by axis within one grain include tunnelling.", "By the fitted force constants, the lowest optical mode at Γ is 94 cm⁻¹, moving the atoms mostly perpendicular to c, with 90% of its kinetic energy on Yb; and the lowest mode of the waves that double the cell, at A, is 14 cm⁻¹, moving the atoms mostly perpendicular to c, with 84% of its kinetic energy on Yb. Under 40 cm⁻¹ the fit can be off by tens of cm⁻¹, and can hide a weak instability. A mode can be low because its atoms are heavy, so these shares needn't show which atom is held most loosely.", "In its harmonic spectrum, by frozen waves, a mode at Γ or on the zone's boundary is too soft, beside the calculation's noise, to be sure of its frequency or that it's real.", "The remaining notes are on the crystal's structure and ground state.", "The magnetic order is undecided, since the lowest states are too close to rank with confidence.", "The gap depends on the order: in r²SCAN and on the same k-points, another state, with opposed spins and no net moment, has a gap that is 0.11 eV wider."]}, "run_times": {"this_property": ["Drawing of randomly displaced supercells: 1 s on 4 vCPUs (AMD EPYC).", "r²SCAN single point, 118 runs (spin-polarised): from 18 s (21 atoms, 48 k-points) to 2.0 min (35 atoms, 96 k-points) on 16 vCPUs, summing to 99 min.", "PBEsol+U single point, 5 runs (7 atoms, spin-polarised): from 4 s (75 k-points, light settings) to 20 s (500 k-points) on 4 vCPUs (AMD EPYC), summing to 46 s.", "PBEsol+U search for the lowest filling of the orbitals, 2 runs (7 atoms, 36 k-points, spin-polarised, light settings): 3 to 20 s each on 4 vCPUs (AMD EPYC).", "PBEsol+U relaxation (7 atoms, 144 k-points, spin-polarised, 5 steps): 28 s on 4 vCPUs (AMD EPYC).", "PBEsol+U single point with band energies, 4 runs (7 atoms, 500 k-points, spin-polarised): from 18 s (bands at 21 k-points) to 29 s (bands at 70 k-points) on 4 vCPUs (AMD EPYC), summing to 90 s.", "PBEsol+U DFPT permittivity and Born charges with their ground state (7 atoms, 243 k-points, 400-point k-mesh for the field's response in a reduced basis, 1,176-point k-mesh for the sum of the electric susceptibility, spin-polarised): 1.9 min on 16 vCPUs (AMD EPYC).", "phono3py and FourPhonon, phonon Boltzmann transport with three-phonon scattering and randomly sampled four-phonon processes, after a fit of force constants to given forces (7 atoms, 1,575 three-phonon q-points): 4.5 min on 16 vCPUs (AMD EPYC).", "Together these used 28 vCPU-hours."]}}